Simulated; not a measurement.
{"series": "Core levels of the products of the adsorption of H2S on hexagonal La₂O₃(0001)", "what_changes": "how the surface is ended", "about": "These values are gathered from the members' own records, and the series may have further members that aren't given here. A pair of members is compared in the methods that have both. The methods disagree on it if two put it in opposite orders, each by more than any stated margin, and it's otherwise too close to tell if one is within that margin. Signs are counted likewise. A percentage is null where the mean size is within the margin. Agreement between methods doesn't show that they're right.", "quantities": [{"quantity": "S 2p3/2 binding energy from the clean face's vacuum level, in eV", "methods_and_checks": ["Plane-wave PAW DFT in VASP 6.6.1, as the difference of total energies with and without a core hole, corrected on a surface for the hole's periodic images. Each functional takes the same structure, which r²SCAN+rVV10 in our DFT code relaxed, mostly from a learned potential's proposal. Each element's binding energies are tied to one measured line, so the functionals' agreement on their size shows little, and it's their changes between members that test them. The runs have a frozen core, and on our test molecules r²SCAN's 2p shifts of Al, Si, P and S were on average 6 to 7% larger than all-electron PySCF's, by up to 0.6 eV, and some metals' were off by as large a share or more. A small shift whose initial- and final-state parts nearly cancel can be off by a larger one. A member with unlike atoms of an element gives the sort that its note names. Unless the quantity names an element, that atom can be of another element from one member to the next, as the one that binds comes first. Outside metals each face has its own zero, its vacuum level, so a change of binding energy between faces includes that of their potentials, and spectra wouldn't show it as it stands. Members can differ in their site and coverage, and their own records have the known errors."], "members": [{"member": "bare hexagonal La₂O₃(0001)", "note": "2p3/2 of S in SH, bonded to H, and to 3 La of the surface; its own record has a doubt; its sort is unchecked against measurements. Its energy was slow to settle, as La₂O₃'s is without a hole too.", "r²SCAN": 166.07, "HSE06": 166.11, "PBEsol": 166.13}, {"member": "hydroxylated hexagonal La₂O₃(0001), with 10.0 OH per nm²", "note": "2p3/2 of S in SH, bonded to H, and to La of the surface; its own record has a doubt; its sort is unchecked against measurements. Its energy was slow to settle, as La₂O₃'s is without a hole too.", "r²SCAN": 164.79, "HSE06": 164.75, "PBEsol": 164.97}], "agreement": {"margin": 0.1, "all methods": {"on_each_member's_sign": {"agree": 2, "disagree": 0}, "on_each_pair's_order": {"agree": 1, "disagree": 0}}, "HSE06 against r²SCAN": {"on_each_member's_sign": {"agree": 2, "disagree": 0}, "on_each_pair's_order": {"agree": 1, "disagree": 0}, "mean_difference": 0.0, "mean_absolute_difference_as_percent_of_the_mean_size": 0.0, "mean_absolute_difference_in_changes_between_members_as_percent_of_their_mean_size": 6.3}, "PBEsol against r²SCAN": {"on_each_member's_sign": {"agree": 2, "disagree": 0}, "on_each_pair's_order": {"agree": 1, "disagree": 0}, "mean_difference": 0.12, "mean_absolute_difference_as_percent_of_the_mean_size": 0.1, "mean_absolute_difference_in_changes_between_members_as_percent_of_their_mean_size": 9.4}}}, {"quantity": "shift from free H2S's S bonded to 2 H, in eV", "methods_and_checks": ["Plane-wave PAW DFT in VASP 6.6.1, as the difference of total energies with and without a core hole, corrected on a surface for the hole's periodic images. Each functional takes the same structure, which r²SCAN+rVV10 in our DFT code relaxed, mostly from a learned potential's proposal. Each element's binding energies are tied to one measured line, so the functionals' agreement on their size shows little, and it's their changes between members that test them. The runs have a frozen core, and on our test molecules r²SCAN's 2p shifts of Al, Si, P and S were on average 6 to 7% larger than all-electron PySCF's, by up to 0.6 eV, and some metals' were off by as large a share or more. A small shift whose initial- and final-state parts nearly cancel can be off by a larger one. A member with unlike atoms of an element gives the sort that its note names. Unless the quantity names an element, that atom can be of another element from one member to the next, as the one that binds comes first. Outside metals each face has its own zero, its vacuum level, so a change of binding energy between faces includes that of their potentials, and spectra wouldn't show it as it stands. Members can differ in their site and coverage, and their own records have the known errors."], "members": [{"member": "bare hexagonal La₂O₃(0001)", "note": "2p3/2 of S in SH, bonded to H, and to 3 La of the surface; counted from free H2S's S bonded to 2 H; its own record has a doubt; its sort is unchecked against measurements. Its energy was slow to settle, as La₂O₃'s is without a hole too.", "r²SCAN": -4.13, "HSE06": -4.09, "PBEsol": -4.07}, {"member": "hydroxylated hexagonal La₂O₃(0001), with 10.0 OH per nm²", "note": "2p3/2 of S in SH, bonded to H, and to La of the surface; counted from free H2S's S bonded to 2 H; its own record has a doubt; its sort is unchecked against measurements. Its energy was slow to settle, as La₂O₃'s is without a hole too.", "r²SCAN": -5.41, "HSE06": -5.45, "PBEsol": -5.23}], "agreement": {"margin": 0.1, "all methods": {"on_each_member's_sign": {"agree": 2, "disagree": 0}, "on_each_pair's_order": {"agree": 1, "disagree": 0}}, "HSE06 against r²SCAN": {"on_each_member's_sign": {"agree": 2, "disagree": 0}, "on_each_pair's_order": {"agree": 1, "disagree": 0}, "mean_difference": 0.0, "mean_absolute_difference_as_percent_of_the_mean_size": 0.8, "mean_absolute_difference_in_changes_between_members_as_percent_of_their_mean_size": 6.3}, "PBEsol against r²SCAN": {"on_each_member's_sign": {"agree": 2, "disagree": 0}, "on_each_pair's_order": {"agree": 1, "disagree": 0}, "mean_difference": 0.12, "mean_absolute_difference_as_percent_of_the_mean_size": 2.5, "mean_absolute_difference_in_changes_between_members_as_percent_of_their_mean_size": 9.4}}}, {"quantity": "shift from the substrate's own line, of a surface atom that the species has changed, in eV", "methods_and_checks": ["Plane-wave PAW DFT in VASP 6.6.1, as the difference of total energies with and without a core hole, corrected on a surface for the hole's periodic images. Each functional takes the same structure, which r²SCAN+rVV10 in our DFT code relaxed, mostly from a learned potential's proposal. Each element's binding energies are tied to one measured line, so the functionals' agreement on their size shows little, and it's their changes between members that test them. The runs have a frozen core, and on our test molecules r²SCAN's 2p shifts of Al, Si, P and S were on average 6 to 7% larger than all-electron PySCF's, by up to 0.6 eV, and some metals' were off by as large a share or more. A small shift whose initial- and final-state parts nearly cancel can be off by a larger one. A member with unlike atoms of an element gives the sort that its note names. Unless the quantity names an element, that atom can be of another element from one member to the next, as the one that binds comes first. Outside metals each face has its own zero, its vacuum level, so a change of binding energy between faces includes that of their potentials, and spectra wouldn't show it as it stands. Members can differ in their site and coverage, and their own records have the known errors."], "members": [{"member": "bare hexagonal La₂O₃(0001)", "note": "1s of surface O bonded to H and 3 La; its own record has a doubt; its sort is unchecked against measurements. Its energy was slow to settle, as La₂O₃'s is without a hole too.", "r²SCAN": 2.91, "HSE06": 2.98, "PBEsol": 2.64}, {"member": "hydroxylated hexagonal La₂O₃(0001), with 10.0 OH per nm²", "note": "1s of surface O bonded to H and 2 La; its own record has a doubt; its sort is unchecked against measurements. Its energy was slow to settle, as La₂O₃'s is without a hole too.", "r²SCAN": 1.51, "HSE06": 1.51, "PBEsol": 1.33}], "agreement": {"margin": 0.1, "all methods": {"on_each_member's_sign": {"agree": 2, "disagree": 0}, "on_each_pair's_order": {"agree": 1, "disagree": 0}}, "HSE06 against r²SCAN": {"on_each_member's_sign": {"agree": 2, "disagree": 0}, "on_each_pair's_order": {"agree": 1, "disagree": 0}, "mean_difference": 0.035, "mean_absolute_difference_as_percent_of_the_mean_size": 1.6, "mean_absolute_difference_in_changes_between_members_as_percent_of_their_mean_size": 5.0}, "PBEsol against r²SCAN": {"on_each_member's_sign": {"agree": 2, "disagree": 0}, "on_each_pair's_order": {"agree": 1, "disagree": 0}, "mean_difference": -0.225, "mean_absolute_difference_as_percent_of_the_mean_size": 10.2, "mean_absolute_difference_in_changes_between_members_as_percent_of_their_mean_size": 6.4}}}]}